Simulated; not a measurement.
{"formula": "Bi2SeS2", "space_group": "R-3m", "property": "Seebeck coefficient against doping and temperature", "of": {"carriers": "holes"}, "method": {"name": "Boltzmann equation at a constant relaxation time, on HSE06's bands with spin–orbit coupling, as our own script fitted them to its levels and r²SCAN's", "program": "The DFT code and BoltzTraP2 26.3.1", "known_error": "In our tests on 16 doped crystals with gaps under 1 eV in r²SCAN, it missed 66 measured coefficients by 20 μV/K in the median, and nine in ten by under 70. Our checks add no k-points between the lines that a note describes, so a value can occasionally be off by several times what they show, above all where many bands cross near an edge, as in a supercell."}, "notes": ["The undoped values hang on the gap, and the coefficient above all on the assumption that electrons and holes have the same relaxation time. At 300 K they hold only for a perfect crystal, since a real one's defects can outnumber so few carriers.", "Each mass is that of one parabolic band with as many holes and the same conductivity or Seebeck coefficient. Those are of the holes alone, and count the undoped crystal's own among them.", "The values without an axis are for grains of all orientations side by side.", "While one sign of carrier conducts, the coefficient depends on how the relaxation time changes with energy, and not on its length. The second set of values has scattering in proportion to the density of states, which in doped crystals missed measurements by more, nearly always falling short, and sometimes had the wrong sign.", "Doping only moves the Fermi level in the static crystal's bands, which is crude at 10²¹ per cm³. Phonon drag and polarons are left out, and whether the crystal can be so doped or so heated isn't calculated.", "The remaining notes are on the crystal's structure and ground state.", "The ground state's two gaps alone don't show whether spin–orbit coupling has inverted the bands.", "Without spin–orbit coupling, the gap in r²SCAN+rVV10 of a compound of Pb, Bi or Po can be far wider than the real one, as it is in PbTe and Bi₂Te₃.", "With spin–orbit coupling a gap in r²SCAN+rVV10 is usually too narrow, unless the bands are inverted, so it needn't be nearer the real one than the gap without."], "caution": "Some of these results are doubtful; see the notes after them.", "values": {"net_doping_per_cm3": [1e+18, 1e+19, 1e+20, 1e+21], "seebeck_coefficient_microvolt_per_K": {"300 K": [573, 383, 223, 76], "600 K": [661, 510, 317, 143], "900 K": [-45, 468, 374, 190]}, "seebeck_coefficient_with_scattering_by_density_of_states_microvolt_per_K": {"300 K": [399, 210, 82, 40], "600 K": [127, 366, 194, 75], "900 K": [-360, -183, 250, 115]}, "seebeck_coefficient_by_axis_microvolt_per_K": {"a": {"300 K": [565, 376, 219, 75], "600 K": [642, 505, 312, 139], "900 K": [-130, 430, 369, 186]}, "c": {"300 K": [597, 406, 235, 80], "600 K": [712, 522, 327, 152], "900 K": [522, 568, 385, 200]}}, "conductivity_over_relaxation_time_1e18_per_ohm_m_s": {"300 K": [0.044, 0.44, 4.3, 37], "600 K": [0.039, 0.38, 3.7, 33], "900 K": [0.21, 0.36, 3.2, 29]}, "conductivity_over_relaxation_time_by_axis_1e18_per_ohm_m_s": {"a": {"300 K": [0.049, 0.49, 4.7, 39], "600 K": [0.043, 0.4, 4.0, 34], "900 K": [0.28, 0.39, 3.3, 30]}, "c": {"300 K": [0.033, 0.33, 3.5, 32], "600 K": [0.033, 0.32, 3.2, 30], "900 K": [0.083, 0.3, 2.9, 27]}}, "undoped_seebeck_coefficient_microvolt_per_K": {"300 K": -549, "600 K": -251, "900 K": -154}, "undoped_seebeck_coefficient_with_scattering_by_density_of_states_microvolt_per_K": {"300 K": -1010, "600 K": -524, "900 K": -347}, "undoped_seebeck_coefficient_by_axis_microvolt_per_K": {"a": {"300 K": -651, "600 K": -329, "900 K": -220}, "c": {"300 K": 332, "600 K": 426, "900 K": 446}}, "undoped_conductivity_over_relaxation_time_1e18_per_ohm_m_s": {"300 K": 1e-05, "600 K": 0.016, "900 K": 0.23}, "undoped_conductivity_over_relaxation_time_by_axis_1e18_per_ohm_m_s": {"a": {"300 K": 1.3e-05, "600 K": 0.021, "900 K": 0.32}, "c": {"300 K": 3.1e-06, "600 K": 0.0049, "900 K": 0.07}}, "undoped_carriers_of_each_sign_per_cm3": {"300 K": 54000000000000.0, "600 K": 1e+17, "900 K": 1.8e+18}, "fermi_level_below_the_valence_band_top_eV": {"300 K": [-0.08, -0.02, 0.06, 0.17], "600 K": [-0.25, -0.13, -0.01, 0.14], "900 K": [-0.39, -0.28, -0.1, 0.1]}, "conductivity_mass_in_electron_masses": {"300 K": [0.64, 0.64, 0.65, 0.77], "600 K": [0.75, 0.75, 0.76, 0.86], "900 K": [0.88, 0.88, 0.89, 0.98]}, "seebeck_mass_in_electron_masses": {"300 K": [1.9, 2.0, 2.5, 2.6], "600 K": [2.6, 2.6, 2.7, 2.9], "900 K": [2.8, 2.8, 2.9, 2.9]}, "highest_power_factor_over_relaxation_time_1e10_W_per_m_K2_s": {"300 K": 29, "600 K": 67, "900 K": 100}, "doping_at_that_power_factor_per_cm3": {"300 K": 4e+20, "600 K": 9e+20, "900 K": 1e+21}, "seebeck_coefficient_at_that_power_factor_microvolt_per_K": {"300 K": 139, "600 K": 150, "900 K": 190}, "gap_of_these_bands_eV": 0.62}, "structure": {"cell": {"a": 4.065, "c": 28.455}, "sites": [["Bi", "6c", 0, 0, 0.4027], ["Se", "3a", 0, 0, 0], ["S", "6c", 0, 0, 0.2147]], "relaxed_in": "r²SCAN+rVV10", "starting_structure": "a calculated one from the Alexandria database"}, "ground_state": {"method": "r²SCAN+rVV10", "program": "dft", "energy_above_hull_meV_per_atom": 42, "magnetic_order": "none"}, "notes_on_the_results": {"notes": ["The bands are r²SCAN's, corrected by a fit to HSE06's own levels at 56 k-points. Near the edges the fit misses a point that is left out of it by about 1 meV, on average.", "The bands have a gap of 0.62 eV, against a gap of 0.40 eV in r²SCAN with spin–orbit coupling.", "Within 0.3 eV of their top, the valence bands have maxima at Γ (one valley), at a point near k = (0.27, 0, 0.94) (6 valleys, 0.06 eV lower) and at a point near k = (0.19, 0.41, 1) (6 valleys, 0.26 eV lower). Here k is in the reciprocal axes of the conventional cell. Valleys with a barrier of under 15 meV between them count as one. Where two bands cross, the interpolation can make the crossing look like a valley.", "The sums count the calculated bands' states within 1.2 eV of the band edges, with BoltzTraP2's limit on the Fermi function's argument (fd._FD_XMAX) set to 60. For the second set, our script finds the mean squared velocity at each energy in bins of 0.005 meV, on up to eight randomly shifted k-meshes.", "BoltzTraP2 interpolated the bands from 1,529 k-points that symmetry leaves distinct, and misses further points near the edges by about 1 meV. The crystal's lattice planes lie up to 9.5 Å apart, so each k-point near a band edge was put on a line of 16 across the zone, at right angles to those planes. As a check, the sums were repeated with lines of half as many, and with a Fourier series that is smoother from one line to the next, each time with other random shifts. That changes the given tables of Seebeck coefficients and conductivities by 2% or less, with a coefficient's size taken as at least 86 μV/K and at most 500.", "The undoped crystal's own electrons and holes change the coefficient by 10 μV/K or more up to 10¹⁸ per cm³ at 600 K and up to 10¹⁹ at 900 K, and the second set's often at heavier doping and lower temperature too. Those values, of which some even have their sign reversed, hang on the gap, and on giving electrons and holes the same relaxation time.", "The highest power factor is sought among the dopings of 10¹⁷ to 10²¹ per cm³ that give the coefficient the carriers' own sign, and leave the Fermi level within 0.5 eV of the gap. At 900 K it is still rising at one of those limits."]}, "run_times": {"this_property": ["r²SCAN single point, 2 runs (5 atoms): 5 s (100 k-points) and 5 s (392 k-points) on 4 vCPUs.", "r²SCAN single point with band energies, 2 runs (5 atoms, 100 k-points): 4 s (bands at 15 k-points) and 5 s (bands at 59 k-points) on 4 vCPUs (AMD EPYC).", "r²SCAN+SOC single point with band energies, 3 runs (5 atoms, 100 k-points): from 8 s (bands at 47 k-points) to 15 s (bands at 155 k-points) on 16 vCPUs (AMD EPYC), summing to 32 s.", "r²SCAN+SOC single point with band energies, 3 runs (5 atoms, 100 k-points): from 7 s (bands at 3 k-points) to 11 s (bands at 10 k-points) on 4 vCPUs (AMD EPYC), summing to 27 s.", "Gaussian-process model of a hybrid's correction to the bands, 3 runs: 2 s each on 4 vCPUs (AMD EPYC), summing to 6 s.", "HSE06+SOC single point with band energies, 2 runs (5 atoms, 50 k-points, light settings): 61 s (bands at 26 k-points) and 81 s (bands at 20 k-points) on 16 vCPUs (AMD EPYC).", "r²SCAN+SOC single point with band energies, 6 runs (5 atoms, 100 k-points): from 33 s (bands at 218 k-points) to 45 s (bands at 219 k-points) on 16 vCPUs (Intel Xeon), summing to 4.1 min.", "BoltzTraP2, band interpolation and Boltzmann transport, 3 runs (5 atoms, 5 bands): from 43 s to 82 s (both of those: 1,529 irreducible k-points) on 4 vCPUs (AMD EPYC), summing to 2.9 min.", "BoltzTraP2, band interpolation and search for valleys (5 atoms, 5 bands, 224 irreducible k-points): 14 s on 4 vCPUs (AMD EPYC).", "Together these used 2.1 vCPU-hours."]}}